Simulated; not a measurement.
{"material": "amorphous SiO₂", "defect": "S in place of Si", "method": "These results are calculated by density functional theory, in the hybrid HSE06 unless a key names another functional. The film is modelled by 6 periodic cells, with no surface, which were chosen from 12 for a low energy, a wide gap and few dangling bonds. First the learned potential PET-MAD-S 1.6 quenched them from the melt at about 80 K/ps, with springs to keep hot anions from pairing. r²SCAN then aged each by keeping whichever of over 100 local disturbances lowered it, and r²SCAN+rVV10 relaxed it to zero stress. Plain r²SCAN then relaxed its atoms once more. Each site is a random Si atom of a cell. The film only relaxes about the defect, and isn't melted or annealed with it, so an impurity that was there during growth may be bonded otherwise. Our plane-wave PAW DFT code relaxed each charge at fixed volume and spin, first in r²SCAN (500 eV) from distorted starts and from the neighbouring charges' structures, and then in HSE06 (450 eV) from the best of those, at the k-point (¼, ¼, ¼), with Γ too for the band edges. Spin–orbit coupling and zero-point motion are left out. Charged cells have Kumagai and Oba's correction, and vertical levels that of Gake et al., both in our own code, with the film's dielectric constants from perturbation theory in r²SCAN, at Γ in one to three of its cells.", "known_error": "In our tests, mostly on vacancies, H and main-group guests in oxides and nitrides, a site's thermodynamic level in HSE06 moved by 0.05 eV in VASP at the same structures (root mean square), by 0.2 in a cell four times as large, and by 0.2 with 60% more starts, which moved a mean of six sites by 0.1. Most hardly moved, and a few by 1 eV or more. Those starts moved HSE06's vertical levels by 0.4 eV, and formation energies in both HSE06 and r²SCAN by 0.2, apart from two sites in Si₃N₄. Where we compared them, HSE06's gaps of such cells lay from about 1.5 eV under measured ones (SiO₂ and AlN) to about 1 over (Nb₂O₅), so whether a level near an edge is in a real film's gap isn't settled.", "check_against_measurements": "In HSE06, eleven vertical levels in amorphous oxides were 0.9 eV from measured absorption, photoemission and detrapping energies (root mean square), which misses our bar of 0.6, though an absorption also has the attraction that these leave out. The error in a change was 1.2 eV, against 2.1 for predicting none. HSE06's thermodynamic levels in two silicate glasses failed against redox potentials in melts: under 80% of pairs were in order, and changes were worse than predicting none. A melt compensates each charge and these cells don't, and the errors follow the defect's charge, by about 1 eV for each unit.", "warnings": ["Some of these results are doubtful; see the notes after them."], "definitions": "A level is the Fermi level at which two relaxed charges are equal in energy, whatever barrier lies between them. A vertical level keeps the atoms of its first charge, and has no attraction between electron and hole. Each method's edges are its own highest filled and lowest empty levels of the same cell with nothing added. They can be tail states, and they and the film's own traps can lie on the miscoordinated atoms that a fast quench leaves. U is the level at which a charge gains an electron less that at which it loses one. It is given only at sites where every carrier is on or beside the defect, and the spin on the S changes in both steps with no bond between anions made or broken, so its mean needn't be the difference of the mean levels. A carrier counts as spread if under about half of it lies in a sphere of 15 atoms' volume. So small a cell can't hold a shallow, hydrogen-like state. A state with no unpaired electron is spin-restricted. Each method has its own state of each charge, which is the lowest that it found, except that one with a spread carrier has to be 0.7 eV lower to count, and one with a carrier trapped elsewhere 0.5 eV. Charges that weren't tried can be lower, as the film itself can trap further carriers. A bond is any contact within 0.45 Å of the covalent radii's sum that no third atom bridges at over 80°. Formation energies have the Fermi level at the method's own valence edge, and exchange atoms with orthorhombic S₈ and Si. They leave out what the glass itself gained, where undoing the defect shows a gain. If the S held all the change, its formal valence would be the charge plus 4. An atom's spin or share is that in its Voronoi cell.", "charges_tried": ["+2", "+1", "0", "−1"], "site": "6 of 6", "place_angstrom": [3.52, 8.88, 8.88], "bonds_of_the_Si_that_was_there_in_r2scan": "O at 1.61, O at 1.62, O at 1.63, O at 1.63 Å", "the_host_cells_atoms_by_number_of_bonds_in_r2scan": {"O": {"2": 72}, "Si": {"4": 36}}, "structure_before_relaxing_made_from_the_r2scan_host": {"lattice_angstrom": [[11.895, -0.315, -0.535], [-0.315, 11.763, -0.245], [-0.535, -0.245, 11.568]], "positions_angstrom": {"O1": [7.01, 2.31, 7.44], "O2": [3.79, 7.68, 5.48], "O3": [6.27, 6.72, 5.61], "O4": [5.13, 6.77, 0.76], "O5": [3.93, 9.84, 2.13], "O6": [6.2, 2.15, 0.77], "O7": [4.77, 0.91, 2.58], "O8": [8.99, 0.63, 6.83], "O9": [10.83, 5.07, 5.82], "O10": [11.4, 1.51, 8.77], "O11": [4.18, 3.23, 3.4], "O12": [0.66, 2.2, 5.0], "O13": [10.05, 10.08, 6.47], "O14": [0.04, 6.63, 8.41], "O15": [2.13, 10.5, 0.28], "O16": [8.41, 5.44, 6.81], "O17": [2.08, 1.24, 6.97], "O18": [3.14, 10.77, 6.29], "O19": [2.69, 3.73, 0.5], "O20": [10.22, 3.77, 8.01], "O21": [8.09, 3.7, -0.16], "O22": [11.34, 9.87, 0.41], "O23": [8.19, 1.07, -0.55], "O24": [7.39, 6.51, 1.95], "O25": [7.14, 1.1, 5.07], "O26": [2.71, 5.65, 10.67], "O27": [1.07, 5.8, 0.58], "O28": [11.13, 7.71, 5.82], "O29": [10.66, 0.18, 4.89], "O30": [2.34, 1.82, 2.39], "O31": [4.39, 5.68, 4.0], "O32": [10.57, 6.44, 10.13], "O33": [2.72, 7.92, 7.86], "O34": [10.15, 0.17, 10.63], "O35": [3.76, 1.35, 0.21], "O36": [8.92, 3.07, 5.81], "O37": [5.31, 3.92, 5.64], "O38": [3.78, 5.61, 7.1], "O39": [8.96, 4.37, 2.26], "O40": [5.44, 11.28, 0.52], "O41": [9.53, -0.34, 1.28], "O42": [0.64, 4.11, 9.96], "O43": [2.88, 8.02, 0.55], "O44": [6.59, 4.36, 3.34], "O45": [10.07, 8.13, 8.19], "O46": [5.7, 10.63, 5.77], "O47": [10.46, 4.79, 0.2], "O48": [4.04, 7.93, 10.1], "O49": [5.84, 2.22, 9.77], "O50": [2.49, 10.02, 9.41], "O51": [0.55, 3.34, 7.46], "O52": [8.44, 6.0, 4.28], "O53": [2.68, 3.6, 5.96], "O54": [6.37, 9.0, 1.28], "O55": [4.45, 3.1, 7.88], "O56": [3.46, 1.0, 4.77], "O57": [0.42, 8.62, 10.13], "O58": [10.0, 2.28, 0.91], "O59": [5.52, 7.82, 3.32], "O60": [1.1, 1.72, 0.12], "O61": [11.25, 7.17, 1.14], "O62": [8.12, 10.59, 4.76], "O63": [6.15, 10.86, 3.13], "O64": [8.51, 7.96, 6.07], "O65": [1.36, 9.08, 2.39], "O66": [5.13, 0.51, 7.88], "O67": [4.7, 9.65, 8.07], "O68": [0.16, 11.23, 9.79], "O69": [-0.16, 0.5, 3.05], "O70": [0.94, 11.39, 4.85], "O71": [10.65, 9.41, 2.6], "O72": [1.41, 6.48, 6.14], "Si73": [6.69, 2.12, 11.11], "Si74": [2.58, 0.16, 5.86], "Si75": [11.22, 7.31, 8.96], "Si76": [-0.22, 8.99, 2.05], "Si77": [2.59, 9.38, 1.37], "Si78": [11.45, 6.03, 0.0], "Si79": [4.05, 4.07, 6.67], "Si80": [5.48, 10.26, 1.8], "Si81": [9.93, 8.48, 6.62], "Si82": [5.12, 0.99, 1.01], "Si83": [1.14, 10.05, 10.3], "Si84": [6.65, 11.24, 4.6], "Si85": [9.39, 3.79, 0.82], "Si86": [8.01, 1.81, 6.27], "Si87": [10.57, 10.74, 1.59], "Si88": [7.88, 6.53, 5.71], "Si89": [9.61, 0.86, 0.18], "Si90": [4.62, 10.83, 6.95], "Si91": [1.51, 4.69, 11.2], "Si92": [9.32, 11.23, 5.64], "Si93": [5.01, 7.03, 4.63], "Si94": [6.11, 7.49, 1.82], "Si95": [2.91, 6.91, 6.63], "Si96": [7.85, 5.31, 2.94], "Si97": [2.47, 2.16, 0.8], "Si98": [-0.25, 3.35, 8.85], "Si99": [0.13, 0.71, 4.62], "Si100": [1.46, 2.62, 6.36], "Si101": [9.59, 4.33, 6.61], "Si102": [5.17, 4.27, 4.07], "Si103": [5.61, 2.02, 8.21], "Si104": [-0.3, 0.79, 10.53], "Si105": [3.64, 1.73, 3.36], "Si106": [3.45, 6.96, 11.27], "Si107": [-0.07, 6.61, 6.78], "S108": [3.52, 8.88, 8.88]}}, "gap_in_hse06_ev": 7.48, "gap_in_r2scan_ev": 6.37, "levels": [{"charges": "+2/+1", "above_valence_edge_in_hse06_ev": 4.08, "below_conduction_edge_in_hse06_ev": 3.4, "above_valence_edge_in_r2scan_ev": 3.03}, {"charges": "+1/0", "above_valence_edge_in_hse06_ev": 2.22, "below_conduction_edge_in_hse06_ev": 5.26, "above_valence_edge_in_r2scan_ev": 1.36}, {"charges": "0/−1", "above_valence_edge_in_hse06_ev": 5.89, "below_conduction_edge_in_hse06_ev": 1.6, "above_valence_edge_in_r2scan_ev": 4.86}, {"charges": "+2/0", "above_valence_edge_in_hse06_ev": 3.15, "below_conduction_edge_in_hse06_ev": 4.33, "above_valence_edge_in_r2scan_ev": 2.2}], "vertical_levels": [{"from_charge": "+1", "to_charge": "+2", "above_valence_edge_in_hse06_ev": -0.68, "below_conduction_edge_in_hse06_ev": 8.16, "notes_on_hse06": ["Here it lies within the valence band."]}, {"from_charge": "+1", "to_charge": "0", "above_valence_edge_in_hse06_ev": 4.74, "below_conduction_edge_in_hse06_ev": 2.74}, {"from_charge": "0", "to_charge": "+1", "above_valence_edge_in_hse06_ev": 0.35, "below_conduction_edge_in_hse06_ev": 7.13}, {"from_charge": "−1", "to_charge": "0", "above_valence_edge_in_hse06_ev": 2.89, "below_conduction_edge_in_hse06_ev": 4.59}], "u_by_charge_in_hse06_ev": {"+1": -1.85, "0": 3.66}, "states_in_hse06": [{"charge": "+2", "unpaired_electrons": 0, "lowest_of_the_charges_tried_at_fermi_levels": "below 3.15 eV", "formation_energy_in_r2scan_ev": 4.2, "correction_included_in_hse06_ev": 1.45, "bonds_of_the_added_S": "O at 1.40, O at 1.50, O at 1.51, O at 1.52 Å", "unpaired_electrons_tried_in_either_method": [0], "starts": {"HSE06": 1, "r²SCAN": 8}, "largest_force_ev_per_angstrom": 0.008, "relaxed_positions_of_atoms_that_moved_over_0.15_angstrom": {"O4": [5.28, 6.83, 0.55], "O6": [5.98, 2.18, 0.79], "O7": [4.56, 0.76, 2.52], "O8": [9.09, 0.7, 6.72], "O11": [4.42, 3.1, 3.44], "O21": [8.04, 3.66, 0.01], "O22": [11.47, 9.79, 0.27], "O23": [8.03, 1.03, -0.27], "O26": [2.77, 5.68, 10.53], "O27": [1.05, 5.89, 0.34], "O29": [10.65, 0.08, 4.69], "O30": [2.34, 2.05, 2.42], "O32": [10.34, 6.3, 10.04], "O34": [9.97, 0.44, 10.66], "O35": [3.59, 1.35, 0.18], "O39": [9.06, 4.51, 2.31], "O42": [0.72, 4.14, 9.79], "O43": [3.05, 8.15, 0.28], "O44": [6.69, 4.45, 3.42], "O47": [10.53, 4.59, 0.17], "O48": [4.22, 7.87, 9.78], "O50": [2.74, 9.79, 9.39], "O51": [0.47, 3.3, 7.34], "O52": [8.5, 6.15, 4.28], "O57": [0.13, 8.6, 10.39], "O58": [9.88, 2.23, 1.18], "O59": [5.42, 7.73, 3.21], "O60": [0.98, 1.86, 0.2], "O61": [11.16, 7.05, 1.01], "O65": [1.41, 8.81, 2.24], "O66": [5.19, 0.41, 8.05], "O67": [4.71, 9.45, 8.01], "O68": [-0.2, 11.23, 10.09], "O69": [0.02, 0.36, 2.98], "O71": [10.72, 9.29, 2.43], "Si73": [6.59, 2.12, 11.25], "Si75": [11.06, 7.29, 8.99], "Si76": [-0.18, 8.77, 1.99], "Si78": [11.37, 5.9, -0.14], "Si82": [4.95, 0.96, 0.97], "Si83": [0.18, 10.04, 11.07], "Si89": [9.51, 0.89, 0.33], "Si91": [1.53, 4.73, 11.04], "Si104": [-0.45, 0.97, 10.61], "Si106": [3.55, 6.95, 11.13]}}, {"charge": "+1", "unpaired_electrons": 1, "carriers": "on or beside the defect", "formation_energy_in_r2scan_ev": 7.23, "correction_included_in_hse06_ev": 0.42, "bonds_of_the_added_S": "O at 1.53, O at 1.53, O at 1.62, O at 1.62 Å", "atoms_with_most_spin": [{"atom": "S108", "spin": 0.45}, {"atom": "O48", "spin": 0.2, "from_the_added_atom_angstrom": 1.6, "bonds": "S at 1.62, Si at 1.67 Å"}, {"atom": "O67", "spin": 0.18, "from_the_added_atom_angstrom": 1.6, "bonds": "S at 1.62, Si at 1.67 Å"}], "unpaired_electrons_tried_in_either_method": [1], "starts": {"HSE06": 1, "r²SCAN": 14}, "largest_force_ev_per_angstrom": 0.025, "relaxed_positions_of_atoms_that_moved_over_0.15_angstrom": {"O2": [3.88, 7.74, 5.6], "O10": [11.51, 1.45, 8.7], "O15": [2.29, 10.36, 0.21], "O23": [8.24, 1.12, -0.72], "O26": [2.57, 5.6, 10.82], "O27": [0.94, 5.7, 0.72], "O32": [10.64, 6.55, 10.22], "O33": [2.89, 7.92, 8.05], "O39": [8.83, 4.25, 2.23], "O41": [9.53, -0.25, 1.15], "O42": [0.53, 4.07, 10.06], "O43": [2.74, 7.88, 0.9], "O46": [5.6, 10.67, 5.66], "O47": [10.28, 5.0, 0.26], "O48": [3.6, 7.99, 10.33], "O50": [2.67, 9.96, 9.29], "O57": [0.57, 8.57, 10.01], "O58": [10.04, 2.36, 0.7], "O61": [11.31, 7.29, 1.21], "O65": [1.34, 9.29, 2.5], "O67": [4.6, 9.63, 7.89], "O68": [0.31, 11.18, 9.74], "O69": [-0.28, 0.65, 3.05], "O71": [10.58, 9.55, 2.57], "O72": [1.49, 6.59, 6.29], "Si76": [-0.23, 9.13, 2.1], "Si89": [9.65, 0.92, 0.01], "Si90": [4.52, 10.9, 6.81], "Si91": [1.38, 4.61, 11.32], "Si106": [3.24, 6.87, 11.52], "S108": [3.68, 8.86, 8.97]}}, {"charge": "0", "unpaired_electrons": 0, "carriers": "on or beside the defect", "lowest_of_the_charges_tried_at_fermi_levels": "above 3.15 eV and below 5.89 eV", "formation_energy_in_r2scan_ev": 8.6, "bonds_of_the_added_S": "O at 1.59, O at 1.59, O at 1.69, O at 1.82 Å", "unpaired_electrons_tried_in_either_method": [0, 2], "starts": {"HSE06": 1, "r²SCAN": 20}, "largest_force_ev_per_angstrom": 0.035, "relaxed_positions_of_atoms_that_moved_over_0.15_angstrom": {"O2": [3.93, 7.75, 5.6], "O4": [5.02, 6.71, 0.88], "O7": [4.89, 1.04, 2.61], "O10": [11.59, 1.41, 8.72], "O11": [4.02, 3.3, 3.37], "O12": [0.55, 2.36, 5.13], "O15": [2.28, 10.26, 0.25], "O18": [3.01, 10.78, 6.17], "O19": [2.48, 3.62, 0.74], "O21": [8.02, 3.7, -0.35], "O22": [11.4, 10.08, 0.47], "O23": [8.26, 1.1, -0.77], "O26": [2.48, 5.53, 11.01], "O27": [0.81, 5.64, 0.86], "O30": [2.34, 1.6, 2.46], "O32": [10.7, 6.6, 10.26], "O33": [3.03, 7.97, 8.08], "O34": [10.21, 0.1, 10.44], "O39": [8.78, 4.19, 2.16], "O41": [9.56, -0.16, 1.14], "O42": [0.44, 4.04, 10.2], "O43": [2.69, 7.77, 1.17], "O44": [6.46, 4.37, 3.26], "O46": [5.58, 10.68, 5.53], "O47": [10.14, 5.13, 0.23], "O48": [3.25, 7.97, 10.5], "O49": [5.77, 2.08, 9.67], "O50": [2.81, 10.01, 9.32], "O51": [0.72, 3.46, 7.63], "O52": [8.44, 5.85, 4.21], "O57": [0.58, 8.61, 9.91], "O58": [10.08, 2.42, 0.55], "O60": [1.09, 1.54, 0.18], "O61": [11.27, 7.37, 1.23], "O63": [6.28, 10.88, 3.0], "O64": [8.6, 7.86, 5.99], "O65": [1.31, 9.36, 2.57], "O66": [5.06, 0.57, 7.63], "O67": [4.7, 9.72, 7.83], "O68": [0.44, 11.17, 9.77], "O69": [-0.32, 0.74, 3.11], "O70": [0.88, 11.56, 4.78], "O71": [10.55, 9.63, 2.61], "O72": [1.56, 6.62, 6.35], "Si73": [6.68, 2.08, 10.96], "Si76": [-0.25, 9.2, 2.14], "Si77": [2.58, 9.33, 1.55], "Si78": [11.35, 6.17, 0.14], "Si83": [1.39, 9.94, 10.25], "Si85": [9.28, 3.85, 0.65], "Si87": [10.54, 10.95, 1.58], "Si89": [9.69, 0.94, -0.05], "Si90": [4.53, 10.88, 6.73], "Si91": [1.28, 4.57, 11.47], "Si95": [3.09, 6.99, 6.77], "Si97": [2.42, 2.02, 0.9], "Si99": [0.03, 0.87, 4.68], "Si104": [-0.17, 0.66, 10.47], "Si106": [3.14, 6.86, 11.62], "S108": [3.9, 8.88, 9.06]}}, {"charge": "−1", "unpaired_electrons": 1, "carriers": "on or beside the defect", "lowest_of_the_charges_tried_at_fermi_levels": "above 5.89 eV", "formation_energy_in_r2scan_ev": 13.46, "correction_included_in_hse06_ev": 0.39, "bonds_of_the_added_S": "O at 1.61, O at 1.75, O at 1.79 Å", "atoms_with_most_spin": [{"atom": "S108", "spin": 0.61}, {"atom": "O50", "spin": 0.16, "from_the_added_atom_angstrom": 2.5, "bonds": "Si at 1.56 Å"}], "unpaired_electrons_tried_in_either_method": [1], "starts": {"HSE06": 1, "r²SCAN": 13}, "largest_force_ev_per_angstrom": 0.034, "relaxed_positions_of_atoms_that_moved_over_0.15_angstrom": {"O1": [7.0, 2.33, 7.21], "O4": [4.98, 6.61, 1.08], "O6": [6.03, 2.16, 0.57], "O9": [10.98, 5.05, 5.86], "O12": [0.58, 2.31, 5.12], "O19": [2.4, 3.59, 0.75], "O25": [7.34, 1.16, 4.83], "O26": [2.57, 5.44, 10.99], "O27": [0.87, 5.71, 0.82], "O30": [2.29, 1.64, 2.5], "O32": [10.7, 6.63, 10.25], "O33": [3.16, 7.95, 8.07], "O34": [10.04, 0.12, 10.53], "O35": [3.6, 1.31, 0.25], "O36": [9.07, 3.05, 5.75], "O42": [0.46, 4.07, 10.17], "O43": [2.78, 7.91, 0.73], "O46": [5.61, 10.83, 5.42], "O47": [10.22, 5.03, 0.15], "O48": [4.03, 7.5, 10.3], "O49": [5.95, 2.19, 9.59], "O50": [2.66, 10.33, 9.28], "O51": [0.66, 3.37, 7.63], "O57": [0.64, 8.65, 9.96], "O58": [10.02, 2.38, 0.7], "O59": [5.66, 7.88, 3.42], "O60": [0.94, 1.54, 0.25], "O61": [11.2, 7.3, 1.25], "O63": [6.3, 10.9, 2.89], "O66": [5.18, 0.49, 7.72], "O67": [4.99, 9.56, 7.59], "O69": [-0.24, 0.66, 3.09], "O71": [10.64, 9.56, 2.65], "O72": [1.57, 6.63, 6.39], "Si75": [11.35, 7.39, 9.0], "Si78": [11.36, 6.15, 0.1], "Si83": [1.38, 10.11, 10.14], "Si84": [6.72, 11.31, 4.37], "Si86": [8.08, 1.81, 6.14], "Si90": [4.64, 10.84, 6.72], "Si91": [1.31, 4.57, 11.45], "Si95": [3.12, 6.97, 6.78], "Si97": [2.3, 2.0, 0.92], "Si103": [5.65, 1.98, 8.05], "Si106": [3.34, 6.76, 11.51], "Si107": [0.03, 6.62, 6.89], "S108": [4.37, 8.6, 8.92]}}], "notes_on_the_results": {"warnings": ["HSE06 often shares a hole between two O in silica, as at five of our six sites of Al there, where spin resonance finds it on one."]}}